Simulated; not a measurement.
{"formula": "Na3La2ScSe6", "space_group": "C2/m", "property": "Bader charges", "method": {"name": "r²SCAN+rVV10, with Bader's analysis of the density", "program": "our DFT code", "known_error": "In our tests on over 100 crystals, our DFT code's and VASP's mean charges of an element differed by 0.01 e in the median, and by about 0.3 e at most, in perchlorates, where our DFT code's match a calculation with all the electrons."}, "notes": ["A Bader charge is not an oxidation state: in a salt it's usually smaller, and in an alloy it also counts how the atoms share the space.", "Our own script averages the atoms' charges, and gives any maximum of the density on a bond between two like atoms of a non-metal or metalloid to those atoms.", "The remaining notes are on the crystal's structure and ground state.", "The gap in r²SCAN+rVV10 is typically 20 to 30% too narrow, by our tests."], "values": {"mean_charges_e": {"Na": 0.86, "La": 1.83, "Sc": 1.83, "Se": -1.35}, "mean_basin_volumes_Å3": {"Na": 9.7, "La": 21.7, "Sc": 11.2, "Se": 38.6}}, "structure": {"cell": {"a": 7.294, "b": 12.64, "c": 7.268, "beta": 109.67}, "sites": [["Na", "2a", 0, 0, 0], ["Na", "4g", 0, 0.332, 0], ["La", "4h", 0, 0.1665, 0.5], ["Sc", "2d", 0, 0.5, 0.5], ["Se", "4i", 0.2685, 0, 0.7321], ["Se", "8j", 0.2338, 0.3447, 0.7356]], "relaxed_in": "r²SCAN+rVV10", "starting_structure": "a calculated one from the Alexandria database"}, "ground_state": {"method": "r²SCAN+rVV10", "program": "our DFT code", "energy_above_hull_meV_per_atom": 24, "magnetic_order": "none"}, "run_times": {"this_property": ["Our DFT code, r²SCAN+rVV10 single point with Bader charges (12 atoms, 5×5×5 k-mesh): 22 s on 16 vCPUs (Intel Xeon)."]}}